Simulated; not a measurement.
{"formula": "Sc2CoNi", "space_group": "Fm-3m", "property": "Bader charges", "method": {"name": "r²SCAN, with Bader's analysis of the density", "program": "our DFT code", "known_error": "In our tests on over 100 crystals, our DFT code's and VASP's mean charges of an element differed by 0.01 e in the median, and by about 0.3 e at most, in perchlorates, where our DFT code's match a calculation with all the electrons."}, "notes": ["A Bader charge is not an oxidation state: in a salt it's usually smaller, and in an alloy it also counts how the atoms share the space.", "Our own script averages the atoms' charges, and gives any maximum of the density on a bond between two like atoms of a non-metal or metalloid to those atoms.", "Electrons between the atoms, as in an electride, count as an atom's unless the density has a maximum there.", "The remaining notes are on the crystal's structure and ground state.", "r²SCAN puts the magnetic metals Cr, Fe and Co too low in energy beside many of their compounds, so one that has been made can seem unstable, most of all where that element is among its competing phases.", "r²SCAN can give a metal moments that are too large, or that the real one lacks, and can choose the wrong order."], "structure": {"cell": {"a": 6.315}, "sites": [["Sc", "8c", 0.25, 0.25, 0.25], ["Co", "4a", 0, 0, 0], ["Ni", "4b", 0.5, 0.5, 0.5]], "relaxed_in": "r²SCAN", "starting_structure": "a calculated one from the Materials Project"}, "values": {"mean_charges_e": {"Sc": 1.47, "Co": -1.38, "Ni": -1.56}, "mean_basin_volumes_Å3": {"Sc": 10.8, "Co": 20.5, "Ni": 20.9}}, "ground_state": {"method": "r²SCAN", "program": "our DFT code", "energy_above_hull_meV_per_atom": 11, "magnetic_order": "ferromagnetic"}, "notes_on_the_results": {"notes": ["The remaining notes are on the crystal's structure and ground state.", "The crystal lies 11 meV per atom above another structure of this formula, one from Alexandria in space group P4/mmm."]}, "run_times": {"this_property": ["Our DFT code, r²SCAN single point with Bader charges (4 atoms, 3,456 k-points, spin-polarised): 44 s on 4 vCPUs (AMD EPYC)."]}}